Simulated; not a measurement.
{"formula": "NiPt3", "space_group": "Pm-3m", "property": "electric field gradients and quadrupole couplings", "method": {"name": "r²SCAN", "program": "our DFT code", "known_error": "In our tests on 74 crystals, none a known magnet or with a U, 83 quadrupole couplings lay typically 10% from the measured ones, but small ones can be far off, and in four salts with nearly degenerate d orbitals Fe's Mössbauer splittings were mostly 1.6 to 3 times too large."}, "notes": ["The gradients are for atoms at rest. Vzz is the tensor's principal value of largest size. The gradients are calculated with harder PAW data than usual, which can change the gradients at elements other than Pt by about a tenth.", "Spin–orbit coupling is left out, which can move the gradients at and beside Pt. In our tests it moved some heavy elements' by next to nothing, and Bi's in Bi₂Se₃ by over half.", "The gradient at Pt is what is left of large parts that cancel. In our repeats of gradients over 0.3 × 10²¹ V/m² that passed our other checks, our DFT code's and VASP's sizes differed by over a quarter at 3 of 36 sites of Pd and 12 of 55 of Pt.", "The gradients are those of the magnetic state, whose order, uneven filling of the orbitals or slight distortion can give a site a gradient or an asymmetry that the structure's symmetry forbids. Where it makes a site's atoms differ, the largest is given.", "The remaining notes are on the crystal's structure and ground state.", "r²SCAN can give a metal moments that are too large, or that the real one lacks, and can choose the wrong order."], "values": {"sites": {"Ni": {"Vzz_1e21_V_per_m2": 0.0}}}, "structure": {"cell": {"a": 3.851}, "sites": [["Ni", "1a", 0, 0, 0], ["Pt", "3c", 0, 0.5, 0.5]], "relaxed_in": "r²SCAN", "starting_structure": "a calculated one from the Materials Project"}, "ground_state": {"method": "r²SCAN", "program": "our DFT code", "energy_above_hull_meV_per_atom": 13, "magnetic_order": "antiferromagnetic"}, "notes_on_the_results": {"notes": ["Among the atoms of Pt, Vzz lies along 3 different directions.", "By Löwdin's projections, Pt's d orbitals hold 8.96 electrons, and dxy + dx²−y² − (dxz + dyz)/2 − dz² is +0.10, with z along the axis of Vzz. These counts move charge from anions to cations, so they compare only between sites with like neighbours, and to about 0.03 electron. A positive imbalance makes Vzz more positive, but uneven p orbitals, which aren't counted, often outweigh it.", "The remaining notes are on the crystal's structure and ground state.", "Another structure of this formula, one built by analogy with a form of CoPt₃, in space group R-3m, lies 10 meV per atom below the crystal."]}, "run_times": {"this_property": ["Our DFT code, r²SCAN single point with electric field gradients (8 atoms, 15×15×15 k-mesh, spin-polarised, 800 eV cutoff): 27 s on 16 vCPUs (AMD EPYC).", "Our DFT code, r²SCAN single point with electric field gradients (8 atoms, 12×12×12 k-mesh, spin-polarised, 800 eV cutoff): 50 s on 4 vCPUs (AMD EPYC).", "Our DFT code, r²SCAN single point (8 atoms, 12×12×12 k-mesh, spin-polarised): 30 s on 4 vCPUs (AMD EPYC).", "Together these used 13 vCPU-minutes."]}}